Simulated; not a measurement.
{"formula": "Gd2IrPb", "space_group": "P4/mmm", "property": "Mössbauer parameters", "of": {"nucleus": "155Gd"}, "method": {"name": "r²SCAN", "program": "dft", "known_error": "In our tests its isomer shifts missed 17 measured ones by 0.02 mm/s on average, of a range of 0.7."}, "notes": ["The parameters are for atoms at rest. Velocities are for the γ ray of 86.5 keV. The coupling is eQVzz, for the ground level's tabulated quadrupole moment Q of +1270 mb (Stone, IAEA, INDC(NDS)-0833, 2021).", "The isomer shift is against a source in SmPd₃, from the density at the nucleus by a straight line that is fitted to the measured shifts of 17 sites. Thirteen of those sites are in closely related silicides, and none is in an oxide. In our tests on three metals, Vzz was 0.4 to 1.6 times the measured one.", "Spin–orbit coupling is left out, which can move the gradients at and beside Gd, Ir and Pb. In our tests it moved some heavy elements' by next to nothing, and Bi's in Bi₂Se₃ by over half.", "The gradients are those of the magnetic state, whose order, uneven filling of the orbitals or slight distortion can give a site a gradient or an asymmetry that the structure's symmetry forbids.", "The remaining notes are on the crystal's structure and ground state.", "r²SCAN can give a metal moments that are too large, or that the real one lacks, and can choose the wrong order."], "values": {"sites": {"Gd": {"isomer_shift_mm_per_s": 0.23, "quadrupole_coupling_mm_per_s": -1.03, "Vzz_1e21_V_per_m2": -2.35, "asymmetry": 0, "Vzz_axis": "along c"}}}, "structure": {"cell": {"a": 3.434, "c": 8.334}, "sites": [["Gd", "2g", 0, 0, 0.2075], ["Ir", "1c", 0.5, 0.5, 0], ["Pb", "1d", 0.5, 0.5, 0.5]], "relaxed_in": "r²SCAN", "starting_structure": "a calculated one from the Alexandria database"}, "ground_state": {"method": "r²SCAN", "program": "dft", "energy_above_hull_meV_per_atom": 59, "magnetic_order": "antiferromagnetic"}, "notes_on_the_results": {"notes": ["No hyperfine field is given, since in our tests at Eu and Gd its contact part was 3 to 8 times the whole measured field."]}, "run_times": {"this_property": ["r²SCAN single point with electric field gradients, 2 runs (8 atoms, spin-polarised): 61 s (1,014 k-points) and 1.8 min (2,028 k-points) on 16 vCPUs (Intel Xeon)."]}}